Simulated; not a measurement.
{"formula": "In2Se5", "space_group": "Cc", "property": "surface energy and band edges", "of": {"face": "(0 1 0)", "termination": "Se, with Se at 0.53 Å and Se at 2.41 Å beneath it as cut"}, "method": {"name": "r²SCAN+rVV10 on a slab, with HSE06 for the band edges that are marked so", "program": "dft", "known_error": "In our tests on ten faces, ionisation energies were on average 0.4 eV off in HSE06 and 0.8 in r²SCAN, and up to 1.1 and 1.7 too low (MgO), and seven faces' affinities 0.3 and 0.4 eV off on average, and up to 0.9 and 1.2; the surface energy is untested."}, "notes": ["The band edges are the crystal's own, and leave out the face's states in the gap.", "Layers, chains or molecules can stay where the learned potential left them, with forces under the limit, so the outer atoms' moves are unsure.", "The cut isn't flat, but goes round some atoms.", "The cut breaks 4.0 Se–Se (2.40 Å) bonds per nm², for the two new faces together.", "The slab is bare and stoichiometric. A learned potential (PET-OMat) chose its cut and starting positions, from which r²SCAN+rVV10 relaxed it, with its middle held. A reconstruction may have been missed.", "The remaining notes are on the crystal's structure and ground state.", "The gap in r²SCAN+rVV10 is typically 20 to 30% too narrow, by our tests."], "caution": "Some of these results are doubtful; see the notes after them.", "structure": {"cell": {"a": 4.091, "b": 15.516, "c": 12.247, "beta": 93.76}, "sites": [["In", "4a", 0, -0.0025, 0], ["In", "4a", 0.0418, 0.3797, 0.1914], ["Se", "4a", 0.0438, 0.0156, 0.7234], ["Se", "4a", 0.0786, 0.311, 0.6002], ["Se", "4a", 0.405, 0.3442, 0.4496], ["Se", "4a", 0.4629, 0.2765, 0.7476], ["Se", "4a", 0.4907, 0.1058, 0.4704]], "relaxed_in": "r²SCAN+rVV10", "starting_structure": "a guess, made by putting other elements into another crystal's structure, and relaxing or resizing it with learned potentials", "slab": {"atoms": 42, "thickness_A": 23.3, "surface_cell": {"a": 4.09, "b": 12.25, "gamma": 86.2}}}, "values": {"surface_energy_J_per_m2": 0.36, "ionisation_energy_eV": 5.42, "electron_affinity_eV": 4.01, "ionisation_energy_hse06_eV": 5.72, "electron_affinity_hse06_eV": 3.83, "gap_at_face_eV": 1.11, "empty_surface_states_below_conduction_bottom_eV": 0.3, "tensile_surface_stress_averaged_over_directions_N_per_m": 0.7, "outer_atoms_move_out_from_slab_middle_A": {"Se": -1.52}}, "ground_state": {"method": "r²SCAN+rVV10", "program": "dft", "energy_above_hull_meV_per_atom": 19, "magnetic_order": "none"}, "notes_on_the_results": {"notes": ["Relaxing forms new Se–Se bonds of 2.30 Å in place of severed ones.", "It moves Se atoms by up to 2.2 Å, so the values are of a face that has rearranged, and may no longer end as it was cut.", "The surface stress isn't converged with thickness: a thinner slab gives 0.3 N/m.", "The remaining notes are on the crystal's structure and ground state.", "An estimate puts this formula's other structure higher. It rests on a stored DFT result in the DFT code's r²SCAN, shifted by a fit to the scale of the DFT code's r²SCAN+rVV10. Only the shift depends on a structure that a learned potential relaxed."]}, "run_times": {"this_property": ["The learned potential PET-OMat, first guess at the structure, which DFT may not use (14 atoms): 15 s on 4 vCPUs (Intel Xeon).", "The learned potential PET-OMat, screening and relaxations of candidate slabs, 2 runs (at most 128 atoms): 78 s (1 face) and 5.5 min (13 faces) on 16 vCPUs (AMD EPYC).", "r²SCAN+rVV10 single point, 4 runs (cell with vacuum): from 19 s (28 atoms, 15 k-points) to 27 s (42 atoms, 10 k-points) on 16 vCPUs (AMD EPYC), summing to 88 s.", "r²SCAN+rVV10 single point, 5 runs: from 11 s (14 atoms, 6 k-points, cell with vacuum) to 27 s (14 atoms, 15 k-points, cell with vacuum) on 4 vCPUs, summing to 1.8 min.", "r²SCAN+rVV10 relaxation in a fixed cell, 4 runs (8 k-points, cell with vacuum): from 13 s (14 atoms, 4 steps) to 83 s (42 atoms, 11 steps) on 16 vCPUs (AMD EPYC), summing to 2.9 min.", "r²SCAN+rVV10 single point with band energies, 2 runs (cell with vacuum): 60 s (28 atoms, 15 k-points, bands at 35 k-points) and 86 s (42 atoms, 10 k-points, bands at 26 k-points) on 16 vCPUs (AMD EPYC).", "r²SCAN+rVV10 single point with band energies, 2 runs (14 atoms, bands at 1 k-point): 16 s (20 k-points) and 27 s (45 k-points) on 4 vCPUs (Intel Xeon).", "HSE06 single point with band energies (14 atoms, 45 k-points, bands at 3 k-points): 74 s on 16 vCPUs (AMD EPYC).", "HSE06 single point, 2 runs (cell with vacuum): 23 s (14 atoms, 6 k-points) and 47 s (28 atoms, 3 k-points) on 16 vCPUs (AMD EPYC).", "Together these used 4.5 vCPU-hours.", "These runs were for 2 cuts of its faces together."]}}